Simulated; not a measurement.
{"formula": "Mg2IrAu", "space_group": "Fm-3m", "property": "Mössbauer parameters", "of": {"nucleus": "197Au"}, "method": {"name": "r²SCAN", "program": "dft", "known_error": "In our tests on ten salts, and no alloy, its splittings missed the measured ones by 0.4 mm/s on average, and by as much where they were small."}, "notes": ["The parameters are for atoms at rest. They are calculated with harder PAW data than usual. Velocities are for the γ ray of 77.3 keV.", "The line was fitted to shifts from −1.47 to +2.45 mm/s, so one outside that range may be further off.", "The values leave out spin–orbit coupling."], "values": {"sites": {"Au": {"isomer_shift_mm_per_s": null, "quadrupole_splitting_mm_per_s": 0}}}, "structure": {"cell": {"a": 6.323}, "sites": [["Mg", "8c", 0.25, 0.25, 0.25], ["Ir", "4a", 0, 0, 0], ["Au", "4b", 0.5, 0.5, 0.5]], "relaxed_in": "r²SCAN", "starting_structure": "a calculated one from the Alexandria database"}, "ground_state": {"method": "r²SCAN", "program": "dft", "energy_above_hull_meV_per_atom": 56, "magnetic_order": "none"}, "notes_on_the_results": {"notes": ["At Au the isomer shift comes out as +2.90 mm/s.", "By Löwdin's projections, Au's d orbitals hold 9.79 electrons. These counts move charge from anions to cations, so they compare only between sites with like neighbours, and to about 0.03 electron.", "The isomer shift is against a source in Pt, from the density at the nucleus by a straight line that is fitted to the measured shifts of 12 sites. It misses those by nearly a fifth of their range, so the shift isn't given as a value.", "The remaining notes are on the crystal's structure and ground state.", "The crystal lies 56 meV per atom above another structure of this formula, one from Alexandria in space group P4/mmm."]}, "run_times": {"this_property": ["r²SCAN single point with electric field gradients, 2 runs (4 atoms, 800 eV cutoff): 26 s (18×18×18 k-mesh) and 60 s (25×25×25 k-mesh) on 4 vCPUs (Intel Xeon).", "r²SCAN single point (4 atoms, 15×15×15 k-mesh): 9 s on 4 vCPUs (Intel Xeon).", "Together these used 6.3 vCPU-minutes."]}}